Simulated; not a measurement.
{"formula": "NiPt5Bi", "space_group": "P4/mmm", "property": "magnetic ground state among collinear orders", "method": {"name": "r²SCAN", "program": "dft", "known_error": "On metals of V to Ni other than oxides and halides in our tests, it told rightly whether a magnet has a net moment or is an antiferromagnet in 82 of 96, made strong magnets' net moments 14% too large on average, and gave moments to 13 of 22 that have no magnetic order. Its competing phases and elements may have used any of our builds. Put on one zero, their energies agreed within 0.13 meV per atom in nine of ten, but about one magnetic run in fifty ended in another state."}, "notes": ["The moments are spins alone, and a site's is that within a sphere whose radius is about 0.4 of its atom's shortest bond.", "A label such as Pt1 counts that element's sites, in the structure's order.", "The values with spin–orbit coupling rest on a further run, with no atom moved and the spins started along c. All the others leave it out.", "Plain r²SCAN's moments in the antiferromagnetic metals that we tested were about right where the measured ones are large, but 1 to 2 μB too high where those are about 2 μB or less. Plain r²SCAN also gives moments, small or large, to many metals that have no magnetic order."], "caution": "Some of these results are doubtful; see the notes after them.", "values": {"magnetic_order": "antiferromagnetic", "kind_of_order_is_decided_in_this_method": true, "net_moment_μB_per_formula_unit": 0.0, "site_moments_μB": {"Ni": [1.23, -1.23], "Pt1": [0.17, -0.17], "Pt2": [0.11, -0.11]}, "with_spin_orbit": {"sizes_of_spin_moments_μB": {"Ni": 1.2, "Pt": 0.11}}, "without_it_on_the_same_k_points": {"sizes_of_spin_moments_μB": {"Ni": 1.23, "Pt": 0.11}}, "list_of_orders": [{"order": "the ground state's order (spins opposed in none of the Ni–Ni pairs at 3.89 Å, none at 5.50 Å and all at 7.98 Å)", "energy_meV_per_magnetic_atom": -6.3}, {"order": "parallel spins", "energy_meV_per_magnetic_atom": 0}, {"order": "spins opposed in all of the Ni–Ni pairs at 3.89 Å, none at 5.50 Å and all at 7.98 Å", "energy_meV_per_magnetic_atom": 5.2}, {"order": "spins opposed in all of the Ni–Ni pairs at 3.89 Å, none at 5.50 Å and none at 7.98 Å", "energy_meV_per_magnetic_atom": 16.3}]}, "structure": {"cell": {"a": 3.887, "c": 7.982}, "sites": [["Ni", "1a", 0, 0, 0], ["Pt", "1c", 0.5, 0.5, 0], ["Pt", "4i", 0, 0.5, 0.2398], ["Bi", "1d", 0.5, 0.5, 0.5]], "relaxed_in": "r²SCAN", "starting_structure": "a calculated one from the Alexandria database"}, "ground_state": {"method": "r²SCAN", "program": "dft", "energy_above_hull_meV_per_atom": 71}, "notes_on_the_results": {"notes": ["By their coarse meshes of k-points, the list's energies can be several meV off.", "Spins are parallel out to 7.77 Å, and opposed in all of the Ni–Ni pairs at 7.98 Å and in none at 8.69 Å. The spins form alternating (001) layers, 8.0 Å apart.", "This is the lowest state found from ten collinear starts. The list's distances and energies, per Ni, are from rougher runs with fewer k-points, on the structure relaxed from parallel spins. With the two compared states relaxed and with the full k-points, this state lies 13.0 meV per Ni below parallel spins. The list leaves out further states, from +16.9 up.", "In its magnetic order, a distortion strains the crystal by up to 0.5% and shifts atoms by up to 0.02 Å, which is averaged out in the structure that is given.", "The search for the ground state has two passes, and its times and messages cover both. That descent is used where it ends clearly lower. The competing phases had no such descent, so a magnetic one may have a lower state too, which would raise the crystal against it. Other runs, those with parallel spins too, may have ended in higher fillings of the orbitals with no warning, so the differences between the magnetic orders can be off either way.", "The filling of the orbitals can lower the symmetry, and so split sites and k-points that would be equivalent. The space group, polarity and names of k-points here are those of the structure with any slight distortion averaged out. To within 0.01 Å, the relaxed atoms themselves have the space group C2/m."]}}